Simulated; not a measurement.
{"formula": "GeSiSe3", "space_group": "C2/m", "property": "point defect", "of": {"defect": "P on Si's site"}, "method": {"name": "DD-RSH-CAM supercell at one k-point, with the atoms held where r²SCAN+rVV10 left them after a search in PBEsol, and corrected for its size", "program": "VASP 6.6.1, with our DFT code for the band gap and the permittivities, and pydefect 0.10.1 for the correction", "known_error": "Seventeen donors' levels were 0.19 eV from measured ones on average, but the six deeper than 0.1 eV were 0.4 off and the worst 1.7."}, "notes": ["Charges from +1 to −1 were calculated, in a supercell of 50 atoms whose images lie 10.9 Å apart. There, at one mean-value k-point, away from Γ, VASP relaxed eleven defect structures with PBEsol, and then, with r²SCAN+rVV10, the best at each charge that the defect held. A relaxation stops, often at its first step in the second functional, once it is predicted to gain under 4 meV more in the first or 8 meV in the second, and that gain is counted. One that runs out of steps may have up to 50 meV left. The size correction (after Kumagai and Oba) uses a static permittivity of 7.3 to 11.8 by axis.", "Only the nearest neighbours are listed, so longer bonds may be left out."], "caution": "The crystal's structure or ground state is in some doubt; see the notes after the results.", "structure": {"cell": {"a": 11.943, "b": 3.627, "c": 11.646, "beta": 91.08}, "sites": [["Ge", "4i", 0.101, 0, 0.1245], ["Si", "4i", 0.3911, 0, 0.296], ["Se", "4i", 0.1478, 0, 0.5868], ["Se", "4i", 0.312, 0, 0.1205], ["Se", "4i", 0.4155, 0, 0.7193]], "relaxed_in": "r²SCAN+rVV10", "starting_structure": "a calculated one from the Alexandria database"}, "values": {"host_band_gap_eV": 1.77, "stable_charges": [1, -1], "transition_levels": [{"charges": "+1/-1", "above_valence_band_eV": 0.8, "below_conduction_band_eV": 0.98}]}, "ground_state": {"method": "r²SCAN+rVV10", "program": "our DFT code", "energy_above_hull_meV_per_atom": 63, "magnetic_order": "none"}, "notes_on_the_results": {"notes": ["VASP then ran DD-RSH-CAM on three of the defect's structures and on the perfect cell, with the atoms held. Those are the states that were stable in r²SCAN or might become so, and the hybrid hasn't tested any other charge. The valence-band top is the perfect cell's highest level, moved by r²SCAN's step from its k-point to the true top, and the gap of 1.8 eV is DD-RSH-CAM's by our DFT code. DD-RSH-CAM's share of exact exchange falls from 100% at short range to 14% at long range, which is the inverse of the crystal's electronic permittivity, and is half way between at 0.4 Å.", "As the Fermi level rises through the gap, the defect's charge goes from +1 to −1. (+1/−1) lies 0.80 eV above the valence-band top and 0.98 eV below the conduction-band bottom. It takes more than one electron at once (negative U), and there the charge 0 lies 0.16 eV higher.", "Counting from the valence-band top, the study from r²SCAN+rVV10's energies, in HSE06's gap of 1.5 eV, has (+1/−1) at 0.58 eV. That puts (+1/−1) 0.97 eV below HSE06's conduction-band bottom.", "At a charge of +1, it has 4 Se at 2.18 to 2.28 Å, where Si had 4 Se at 2.24 to 2.32 Å. At a charge of −1, it has 3 Se at 2.35 to 2.38 Å, where Si had 4 Se at 2.24 to 2.32 Å (of which 1 Se is now 2.97 Å away), and lies 0.3 Å off the site, and one Ge atom has moved 1.3 Å off its site.", "The remaining notes are on the crystal's structure and ground state.", "At its size, the gap in r²SCAN+rVV10 is typically 20 to 40% too narrow, by our tests, and can be under half the real one."]}, "run_times": {"this_property": ["Our DFT code, r²SCAN DFPT permittivity and Born charges with their ground state (10 atoms, 96 k-points, 324-point k-mesh for the density and further k-points of its own for the field's response): 94 s on 16 vCPUs (AMD EPYC).", "Our DFT code, RPA@r²SCAN dielectric matrix at one q-point with its ground state (10 atoms, 3 k-points, 1,052 empty bands, 150 eV screening cutoff): 28 s on 16 vCPUs (Intel Xeon).", "Our DFT code, DD-RSH-CAM single point (10 atoms, 96 k-points): 39 min on 16 vCPUs (Intel Xeon).", "Our DFT code, DD-RSH-CAM's screened stand-in single point with band energies (10 atoms, 96 k-points, bands at 3 k-points): 60 min on 16 vCPUs (Intel Xeon).", "Our DFT code, r²SCAN single point, 2 runs (10 atoms): 9 s (48 k-points) and 18 s (160 k-points) on 4 vCPUs (Intel Xeon 6975P-C).", "Our DFT code, r²SCAN single point with band energies, 3 runs (10 atoms, 48 k-points): from 9 s (bands at 10 k-points) to 17 s (bands at 31 k-points) on 4 vCPUs (Intel Xeon), summing to 42 s.", "Our DFT code, HSE06 single point with band energies (10 atoms, 96 k-points, bands at 2 k-points): 35 min on 16 vCPUs (AMD EPYC).", "Our DFT code, r²SCAN single point with band energies (10 atoms, 96 k-points, bands at 4 k-points): 15 s on 4 vCPUs (AMD EPYC).", "Our DFT code, r²SCAN DFPT Γ-point phonons, permittivity and Born charges with their ground state (10 atoms, 96 k-points, 324-point k-mesh for the density and further k-points of its own for the field's response): 1.9 min on 16 vCPUs (AMD EPYC).", "pydefect, finite-size charge corrections, 12 runs: 2 to 3 s each on 4 vCPUs (AMD EPYC), summing to 30 s.", "Its runs, timed or not, include those on the perfect crystal, and the semilocal search for the defect's structures."]}}